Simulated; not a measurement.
{"formula": "Sc3Co2Ge3", "space_group": "Cmcm", "property": "electric field gradients and quadrupole couplings", "method": {"name": "r²SCAN", "program": "dft", "known_error": "In our tests on 74 crystals, none a known magnet or with a U, 83 quadrupole couplings lay typically 10% from the measured ones, but small ones can be far off, and in four salts with nearly degenerate d orbitals Fe's Mössbauer splittings were mostly 1.6 to 3 times too large."}, "notes": ["The gradients are for atoms at rest. Vzz is the tensor's principal value of largest size. A coupling is the size of eQVzz/h, for the isotope's tabulated quadrupole moment Q (Stone, IAEA, INDC(NDS)-0833, 2021). A site's number counts its element's sites in the structure's order.", "The gradients are those of the magnetic state, whose order, uneven filling of the orbitals or slight distortion can give a site a gradient or an asymmetry that the structure's symmetry forbids. Where it makes a site's atoms differ, the largest is given. An NQR line leaves out the hyperfine field of that order, which would split it.", "The remaining notes are on the crystal's structure and ground state.", "r²SCAN puts the magnetic metals Cr, Fe and Co too low in energy beside many of their compounds, so one that has been made can seem unstable, most of all where that element is among its competing phases.", "r²SCAN can give a metal moments that are too large, or that the real one lacks, and can choose the wrong order."], "caution": "Some of these results are doubtful; see the notes after them.", "values": {"sites": {"Sc1": {"Vzz_1e21_V_per_m2": -3.22, "asymmetry": 0.07, "Vzz_axis": "along c (towards a neighbouring Ge)", "isotope": "45Sc", "quadrupole_coupling_size_MHz": 17.1, "highest_NQR_line_MHz": 3.67}, "Sc2": {"Vzz_1e21_V_per_m2": -0.61, "asymmetry": 0.23, "Vzz_axis": "along b (towards a neighbouring Co)", "isotope": "45Sc", "quadrupole_coupling_size_MHz": 3.27, "highest_NQR_line_MHz": 0.696}, "Co": {"Vzz_1e21_V_per_m2": -4.99, "asymmetry": 0.92, "isotope": "59Co", "quadrupole_coupling_size_MHz": 50.7, "highest_NQR_line_MHz": 9.87}, "Ge1": {"Vzz_1e21_V_per_m2": -1.84, "asymmetry": 0.34, "isotope": "73Ge", "quadrupole_coupling_size_MHz": 8.71, "highest_NQR_line_MHz": 1.44}, "Ge2": {"Vzz_1e21_V_per_m2": 8.55, "asymmetry": 0.72, "isotope": "73Ge", "quadrupole_coupling_size_MHz": 40.5, "highest_NQR_line_MHz": 6.46}}}, "structure": {"cell": {"a": 4.029, "b": 9.962, "c": 13.129}, "sites": [["Sc", "4c", 0, 0.1429, 0.25], ["Sc", "8f", 0, 0.4179, 0.1108], ["Co", "8f", 0, 0.2873, 0.5874], ["Ge", "4c", 0, 0.8413, 0.25], ["Ge", "8f", 0, 0.116, 0.0429]], "relaxed_in": "r²SCAN", "starting_structure": "a measured one from the Crystallography Open Database"}, "ground_state": {"method": "r²SCAN", "program": "dft", "energy_above_hull_meV_per_atom": 12, "magnetic_order": "antiferromagnetic"}, "notes_on_the_results": {"notes": ["At Co, Ge1 and Ge2, a coarser mesh of k-points may change the gradient by up to a quarter, or by 0.04 × 10²¹ V/m² where it is small.", "Where the asymmetry is near 1, Vzz's sign and axis say little."]}, "run_times": {"this_property": ["r²SCAN single point with electric field gradients, 2 runs (32 atoms, spin-polarised): 2.2 min (120 k-points) and 2.9 min (192 k-points) on 16 vCPUs (AMD EPYC)."]}}